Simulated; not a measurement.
{"formula": "La3Cu2Sn7", "space_group": "Cmmm", "property": "relaxed structure and formation energy", "method": {"name": "r²SCAN", "program": "dft", "known_error": "On alloys and other crystals with few anions or none in our tests, it missed measured formation enthalpies by 0.05 eV per atom and volumes by 1.5% on average. Its competing phases and elements may have used any of our builds. Put on one zero, their energies agreed within 0.13 meV per atom in nine of ten, but about one magnetic run in fifty ended in another state."}, "notes": ["A learned potential took the relaxation's first steps, and DFT finished it. No distortion of lower symmetry was looked for, except any that an order of spins or orbitals brings, so the crystal may be unstable against one.", "The values with spin–orbit coupling rest on a further run, with no atom moved. All the others leave it out.", "The hull is built from a list of measured and predicted phases of these elements, in the same method. Most of those were relaxed by a learned potential and then loosely by DFT, which in a few left the potential's cell as it was.", "In our tests the cohesive energies of 22 transition metals missed by 0.4 eV per atom on average, and a compound carries its elements' errors in proportion.", "The states at the Fermi level are averaged over about 0.1 eV.", "A label such as La1 counts that element's sites, in the structure's order.", "The formation energy is relative to double hcp La, fcc Cu and grey Sn.", "Our list of phases has no other structure of this formula, so none was compared.", "r²SCAN puts grey tin, the reference for Sn, about 0.1 eV per atom too far below white tin, the metal (against the real difference in Mehl et al., arXiv:2010.07168). So a metal's formation energy can be about 0.1 eV too high for each Sn atom, as our fit to measured intermetallics also finds, with a wide scatter. That changes its energy above the hull only where elemental Sn is a competing phase."], "values": {"formation_energy_eV_per_atom": -0.558, "energy_above_hull_meV_per_atom": 36, "cohesive_energy_eV_per_atom": 4.09, "band_gap_eV": 0.0, "states_at_fermi_level_per_eV_per_atom": 0.42, "unenhanced_sommerfeld_coefficient_mJ_per_K2_per_mol_of_atoms": 0.98, "density_g_per_cm3": 7.44, "volume_Å3_per_atom": 25.58, "magnetic_order": "none", "formation_energy_with_spin_orbit_eV_per_atom": -0.559, "band_gap_with_spin_orbit_eV": 0.0, "states_at_fermi_level_with_spin_orbit_per_eV_per_atom": 0.41, "dimensions_of_bonding": 3, "is_polar": false, "nearest_neighbours_Å": {"Cu–Sn": 2.53, "La–Sn": 3.3}, "neighbours": {"La1": "12 Sn (4 at 3.30, 4 at 3.39 and 4 at 3.41 Å)", "La2": "10 Sn at 3.47 to 3.59 Å and 4 Cu at 3.62 Å", "Cu": "5 Sn (1 at 2.53, 2 at 2.61 and 2 at 2.63 Å) and 5 La (4 at 3.62 and 1 at 3.66 Å)", "Sn1": "4 La at 3.30 Å and 8 Sn (4 at 3.40 and 4 at 3.41 Å) [cuboctahedron]", "Sn2": "1 Cu at 2.53 Å, 2 Sn at 2.86 Å and 6 La (4 at 3.47 and 2 at 3.59 Å)", "Sn3 and Sn4": "2 Cu at 2.61 to 2.63 Å (126° apart), 6 Sn at 3.30 to 3.41 Å and 4 La at 3.39 to 3.56 Å"}, "lowest_mixture_of_other_formulas": [{"formula": "La2CuSn4", "space_group": "Pnma", "share_of_atoms": 0.486, "formation_energy_eV_per_atom": -0.673, "structure_is_by_analogy": true}, {"formula": "La2CuSn6", "space_group": "Amm2", "share_of_atoms": 0.375, "formation_energy_eV_per_atom": -0.526, "structure_is_from": "Alexandria"}, {"formula": "LaCu2Sn2", "space_group": "P4/nmm", "share_of_atoms": 0.139, "formation_energy_eV_per_atom": -0.501, "structure_is_from": "the Materials Project"}], "energy_above_that_mixture_meV_per_atom": 36}, "structure": {"cell": {"a": 4.653, "b": 28.103, "c": 4.695}, "sites": [["La", "2a", 0, 0, 0], ["La", "4j", 0, 0.3168, 0.5], ["Cu", "4i", 0, 0.1303, 0], ["Sn", "2c", 0.5, 0, 0.5], ["Sn", "4i", 0, 0.2204, 0], ["Sn", "4i", 0, 0.4122, 0], ["Sn", "4j", 0, 0.0881, 0.5]], "relaxed_in": "r²SCAN", "before_relaxation": {"source": "a calculated one from the Alexandria database", "space_group": "Cmmm", "cell": {"a": 4.752, "b": 28.228, "c": 4.646}, "sites": [["La", "2a", 0, 0, 0], ["La", "4j", 0, 0.3172, 0.5], ["Cu", "4i", 0, 0.1313, 0], ["Sn", "2c", 0.5, 0, 0.5], ["Sn", "4i", 0, 0.2214, 0], ["Sn", "4i", 0, 0.4114, 0], ["Sn", "4j", 0, 0.0875, 0.5]]}}, "notes_on_the_results": {"notes": ["The relaxed crystal is itself among the listed phases, one from Alexandria.", "No lower state came from starting with parallel or opposed spins."]}, "run_times": {"relaxation_and_ground_state": ["The learned potential PET-MAD, first guess at the structure, which DFT may not use (12 atoms): 18 s on 4 vCPUs (AMD EPYC).", "r²SCAN single point, 9 runs (12 atoms): from 16 s (120 k-points, light settings) to 39 s (120 k-points, spin-polarised, light settings) on 4 vCPUs (AMD EPYC), summing to 3.9 min.", "r²SCAN single point, 4 runs: from 14 s (12 atoms, 432 k-points) to 48 s (24 atoms, 100 k-points, spin-polarised, light settings) on 16 vCPUs (AMD EPYC), summing to 2.0 min.", "r²SCAN relaxation, 2 runs (12 atoms, 5 steps): 15 s (120 k-points) and 28 s (432 k-points) on 16 vCPUs (AMD EPYC).", "r²SCAN single point with band energies (12 atoms, 243 k-points, bands at 166 k-points): 18 s on 16 vCPUs (AMD EPYC).", "r²SCAN single point with density of states (12 atoms, 100 k-points, 800-point k-mesh for the density of states): 17 s on 16 vCPUs (AMD EPYC).", "r²SCAN+SOC single point with density of states (12 atoms, 100 k-points, 800-point k-mesh for the density of states): 56 s on 16 vCPUs (AMD EPYC).", "Together these used 85 vCPU-minutes."]}}